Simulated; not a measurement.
{"formula": "C14H18O3", "space_group": "P2_1", "property": "Bader charges", "method": {"name": "r²SCAN+rVV10, with Bader's analysis of the density", "program": "our DFT code", "known_error": "In our tests on over 100 crystals, our DFT code's and VASP's mean charges of an element differed by 0.01 e in the median, and by about 0.3 e at most, in perchlorates, where our DFT code's match a calculation with all the electrons."}, "notes": ["Sites are numbered by element in the order of the structure's list, and are given only where an element's atoms differ by 0.05 e or more.", "A Bader charge is not an oxidation state: in a salt it's usually smaller, and in an alloy it also counts how the atoms share the space.", "Our own script averages the atoms' charges, and gives any maximum of the density on a bond between two like atoms of a non-metal or metalloid to those atoms.", "The remaining notes are on the crystal's structure and ground state.", "In a crystal of molecules, the gap in r²SCAN+rVV10 was typically 35 to 45% narrower than by G₀W₀ in our tests."], "values": {"mean_charges_e": {"C": 0.21, "H": 0.04, "O": -1.18}, "charges_of_unlike_sites_e": {"C1": 0.01, "C2": 0.52, "C3": -0.02, "C4": -0.04, "C5": 0.44, "C6": 0.01, "C7": 0.0, "C8": 1.01, "C9": 0.5, "C10": -0.02, "C11": 0.02, "C12": -0.03, "C13": 0.02, "C14": 0.47, "H1": 0.02, "H2": 0.07, "H3": 0.09, "H4": 0.05, "H5": 0.05, "H6": 0.05, "H7": 0.05, "H8": 0.02, "H9": 0.03, "H10": 0.01, "H11": 0.02, "H12": 0.04, "H13": 0.04, "H14": 0.04, "H15": 0.0, "H16": 0.05, "H17": 0.0, "H18": 0.06}, "mean_basin_volumes_Å3": {"C": 8.7, "H": 6.5, "O": 15.6}}, "structure": {"cell": {"a": 8.854, "b": 6.699, "c": 10.014, "beta": 103.36}, "sites": [["C", "2a", 0.0211, 0, 0.2804], ["C", "2a", 0.0216, 0.0053, 0.4206], ["C", "2a", 0.1172, 0.5114, 0.5348], ["C", "2a", 0.1219, 0.4982, 0.8131], ["C", "2a", 0.1687, 0.0051, 0.6521], ["C", "2a", 0.1685, 0.9897, 0.231], ["C", "2a", 0.1716, 0.1413, 0.1148], ["C", "2a", 0.1999, 0.7809, 0.183], ["C", "2a", 0.258, 0.509, 0.6324], ["C", "2a", 0.2606, 0.5027, 0.7719], ["C", "2a", 0.3208, 0.1261, 0.0649], ["C", "2a", 0.3438, 0.7618, 0.1278], ["C", "2a", 0.3404, 0.9159, 0.0135], ["C", "2a", 0.4049, 0.5424, 0.4619], ["H", "2a", 0.0736, 0.113, 0.028], ["H", "2a", 0.1149, 0.1394, 0.6818], ["H", "2a", 0.1143, 0.5193, 0.4264], ["H", "2a", 0.1115, 0.8728, 0.6811], ["H", "2a", 0.1248, 0.4922, 0.9219], ["H", "2a", 0.1558, 0.2911, 0.1526], ["H", "2a", 0.268, 0.0245, 0.3157], ["H", "2a", 0.2429, 0.8819, 0.9272], ["H", "2a", 0.2915, 0.0018, 0.703], ["H", "2a", 0.3173, 0.2326, -0.0185], ["H", "2a", 0.3516, 0.6087, 0.0923], ["H", "2a", 0.3459, 0.4222, 0.3958], ["H", "2a", 0.3509, 0.6852, 0.4257], ["H", "2a", 0.3709, 0.5034, 0.846], ["H", "2a", 0.4199, 0.1655, 0.1486], ["H", "2a", 0.4447, 0.7918, 0.2123], ["H", "2a", 0.4456, 0.9022, 0.9747], ["H", "2a", 0.4725, 1.0453, 0.5399], ["O", "2a", 0.1143, 0.6398, 0.1863], ["O", "2a", 0.1634, 0.0038, 0.5086], ["O", "2a", 0.4001, 0.5117, 0.6012]], "relaxed_in": "r²SCAN+rVV10", "starting_structure": "a measured one from the Crystallography Open Database"}, "ground_state": {"method": "r²SCAN+rVV10", "program": "our DFT code", "energy_above_hull_meV_per_atom": 168, "magnetic_order": "none"}, "run_times": {"this_property": ["Our DFT code, r²SCAN+rVV10 single point with Bader charges (70 atoms, 72 k-points): 24 s on 16 vCPUs (AMD EPYC)."]}}